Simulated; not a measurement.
{"formula": "TiFeSi2", "space_group": "Pbam", "property": "electric field gradients and quadrupole couplings", "method": {"name": "r²SCAN", "program": "dft", "known_error": "In our tests on 74 crystals, none a known magnet or with a U, 83 quadrupole couplings lay typically 10% from the measured ones, but small ones can be far off, and in four salts with nearly degenerate d orbitals Fe's Mössbauer splittings were mostly 1.6 to 3 times too large."}, "notes": ["The gradients are for atoms at rest. Vzz is the tensor's principal value of largest size. A coupling is the size of eQVzz/h, for the isotope's tabulated quadrupole moment Q (Stone, IAEA, INDC(NDS)-0833, 2021). A site's number counts its element's sites in the structure's order.", "The gradients are those of the magnetic state, whose order, uneven filling of the orbitals or slight distortion can give a site a gradient or an asymmetry that the structure's symmetry forbids. Where it makes a site's atoms differ, the largest is given. An NQR line leaves out the hyperfine field of that order, which would split it.", "The remaining notes are on the crystal's structure and ground state.", "r²SCAN can give a metal moments that are too large, or that the real one lacks, and can choose the wrong order."], "caution": "Some of these results are doubtful; see the notes after them.", "structure": {"cell": {"a": 8.588, "b": 9.379, "c": 7.628}, "sites": [["Ti", "4g", 0.1704, 0.1796, 0], ["Ti", "8i", 0.1709, 0.4554, 0.2378], ["Fe", "4e", 0, 0, 0.2451], ["Fe", "8i", 0.0859, 0.7496, 0.2492], ["Si", "4g", 0.0372, 0.6211, 0], ["Si", "4g", 0.1276, 0.8969, 0], ["Si", "4h", 0.0369, 0.6241, 0.5], ["Si", "4h", 0.1254, 0.9049, 0.5], ["Si", "8i", 0.1671, 0.1835, 0.3465]], "relaxed_in": "r²SCAN", "starting_structure": "a measured one from the Crystallography Open Database"}, "values": {"sites": {"Ti1": {"Vzz_1e21_V_per_m2": -0.93, "asymmetry": 0.86, "Vzz_axis": "towards a neighbouring Si", "isotope": "49Ti", "quadrupole_coupling_size_MHz": 5.54, "highest_NQR_line_MHz": 1.09}, "Ti2": {"Vzz_1e21_V_per_m2": 2.71, "asymmetry": 0.36, "Vzz_axis": "at 42° to its shortest bond (to Si)", "isotope": "49Ti", "quadrupole_coupling_size_MHz": 16.2, "highest_NQR_line_MHz": 3.42}, "Fe1": {"Vzz_1e21_V_per_m2": -1.57, "asymmetry": 0.98}, "Fe2": {"Vzz_1e21_V_per_m2": -2.79, "asymmetry": 0.2}, "Si1": {"Vzz_1e21_V_per_m2": 2.76, "asymmetry": 0.85}, "Si2": {"Vzz_1e21_V_per_m2": -2.99, "asymmetry": 0.45}, "Si3": {"Vzz_1e21_V_per_m2": -5.5, "asymmetry": 0.82}, "Si4": {"Vzz_1e21_V_per_m2": -5.57, "asymmetry": 0.19}, "Si5": {"Vzz_1e21_V_per_m2": -2.81, "asymmetry": 0.99}}}, "ground_state": {"method": "r²SCAN", "program": "dft", "energy_above_hull_meV_per_atom": 0, "magnetic_order": "antiferromagnetic"}, "notes_on_the_results": {"notes": ["At Fe1, Fe2, Si1, Si2, Si3, Si4 and Si5, a coarser mesh of k-points may change the gradient by up to a quarter, or by 0.04 × 10²¹ V/m² where it is small.", "Where the asymmetry is near 1, Vzz's sign and axis say little."]}, "run_times": {"this_property": ["r²SCAN single point with electric field gradients, 2 runs (48 atoms, spin-polarised): 6.1 min (96 k-points) and 6.7 min (160 k-points) on 16 vCPUs (AMD EPYC)."]}}